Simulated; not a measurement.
{"material": "amorphous In₄₀Al₃₉Sn₂₁ oxide", "family": "amorphous oxide semiconductors", "design": {"base": "Sn", "second": "In", "second_percent": 40, "third": "Al", "third_percent": 39, "fourth": null, "fourth_percent": 0}, "nominal_atomic_percent": {"Al": 14.97, "In": 15.36, "O": 61.61, "Sn": 8.06}, "method": "One cell of this glass, which learned potentials quenched from the melt and DFT then relaxed. One cell's values scatter about the glass's. Springs kept the hot anions from pairing. So fast a quench leaves more disorder than a real glass has, and the composition may really crystallise or unmix. VASP then calculated the cells in r²SCAN+rVV10 at one k-point, without spin. A cell counts as relaxed if no force is over 0.15 eV/Å. A learned potential proposes how the ions follow a strain or a field, and directions in which it slides are pinned. That can leave one cell's modulus a fifth too high. The moduli are Voigt's averages, an upper bound. Neighbours are counted within 1.32 times the cation's usual distance to its three nearest anions, and their means are over the cations. The mean bond length averages each kind of bond's median. The formation energy is from the elements' crystals and molecules, whose runs had their own cutoff and k-meshes, with no correction. The electrons' responses are plain r²SCAN's. The spectrum is of independent electrons on a finer mesh, with the empty bands raised by HSE06's shift. Tauc's line is fitted where α is 30,000 to 200,000 per cm, and no gap is given where it ends well below the cells' lowest transitions. The index is at 633 nm, from ε∞ in a finite field, with that spectrum's dispersion.", "check_against_measurements": {"summary": "Against measurements on dense films and bulk glasses of oxides and oxynitrides, this method's mean error, and its root-mean-square error in a change, were: density 1% low and 5% (45 cases); Young's modulus 18% low and 21% (29 cases); index 1% high and 3% (34 cases); dielectric constant κ 3% low and 37% (76 cases); Tauc gap 13% low and 23% (31 cases, and 1 with no value). Over amorphous materials of all sorts, they were 1% high and 2% for 50 bond lengths, and 1% high and 13% for 53 coordination numbers. No formation energy or thermal conductivity was compared.", "properties": {"density": {"bar": "met", "least_change_taken_as_resolved": "12%"}, "Young's modulus": {"bar": "missed, with an error in a change of 21% (23% among films), against a bar of 11% and 64% for predicting no change", "least_change_taken_as_resolved": "26%"}, "refractive index": {"bar": "missed, with an error in a change of 4.1% among films, against a bar of 3.5% and 19% for predicting no change", "least_change_taken_as_resolved": "7%"}, "dielectric constant κ": {"bar": "missed, with an error in a change of 37% (45% among films), against a bar of 15% and 90% for predicting no change", "least_change_taken_as_resolved": "57%"}, "mean bond length": {"bar": "missed, with an error in a change of 2.7% among films, against a bar of 2% and 22% for predicting no change", "least_change_taken_as_resolved": "4%"}, "mean coordination number": {"bar": "missed, with an error in a change of 13% (15% among films), against a bar of 10% and 69% for predicting no change", "least_change_taken_as_resolved": "17%"}}}, "atoms_in_the_cell": {"Al": 15, "In": 15, "O": 61, "Sn": 8}, "density_g_per_cm3": 5.633, "youngs_modulus_gpa": 130.626, "mean_coordination": 5.474, "mean_bond_length_angstrom": 2.034, "formation_energy_ev_per_atom": -2.331, "static_dielectric_constant": 13.328, "refractive_index": 1.935, "bulk_modulus_gpa": 103.366, "shear_modulus_gpa": 50.654, "electronic_dielectric_constant": 3.614, "hse06_gap_between_levels_at_gamma_ev": 2.835, "failures": [], "structure_from_the_learned_potential": {"cubic_cell_side_angstrom": 10.63, "positions_angstrom": {"Al": [[3.659, 5.403, 9.869], [7.82, 2.766, 4.987], [0.469, 6.737, 1.507], [3.049, 0.377, 4.021], [8.453, 5.787, 8.657], [1.414, 2.667, 4.391], [2.348, 8.658, 5.872], [9.766, 1.059, 3.389], [8.184, 6.541, 0.991], [0.576, 5.612, 9.152], [10.537, 0.311, 5.926], [9.463, 1.729, 0.699], [2.824, 8.018, 2.946], [8.66, 9.427, 4.035], [4.104, 3.683, 1.432]], "In": [[6.788, 0.477, 9.396], [1.15, 3.564, 0.995], [2.56, 8.557, 9.146], [6.888, 3.521, 0.223], [10.19, 7.76, 6.534], [4.771, 3.506, 4.649], [3.961, 1.072, 10.53], [9.873, 8.72, 9.545], [2.708, 3.645, 7.295], [5.413, 8.735, 4.116], [5.334, 8.589, 0.06], [7.569, 6.187, 5.247], [9.297, 2.803, 8.232], [4.381, 6.453, 6.562], [4.282, 0.515, 7.263]], "O": [[5.876, 8.001, 6.143], [0.645, 8.274, 0.657], [9.551, 3.526, 1.291], [3.852, 7.204, 9.962], [1.178, 3.623, 5.86], [9.914, 5.537, 4.657], [4.256, 10.058, 9.163], [0.773, 1.056, 4.504], [7.57, 4.386, 4.219], [0.368, 7.222, 8.506], [7.081, 9.718, 3.356], [8.573, 8.104, 5.153], [5.577, 2.267, 9.259], [2.136, 4.975, 8.783], [4.29, 7.777, 1.999], [0.175, 2.452, 9.965], [1.011, 9.65, 8.467], [2.978, 2.322, 1.163], [0.473, 5.542, 0.254], [9.114, 9.336, 7.635], [9.002, 0.284, 4.989], [5.167, 4.899, 0.339], [3.269, 5.016, 5.472], [7.437, 5.035, 1.609], [0.243, 1.428, 1.926], [2.852, 4.757, 0.705], [4.552, 2.6, 6.627], [1.059, 3.978, 3.2], [4.653, 10.607, 3.359], [5.752, 10.627, 0.68], [1.593, 6.759, 2.881], [5.582, 2.502, 1.516], [6.197, 6.822, 3.808], [1.361, 7.01, 5.849], [9.477, 6.497, 2.168], [10.514, 1.322, 7.411], [8.749, 6.853, 10.008], [6.361, 2.031, 4.31], [3.097, 2.166, 4.138], [7.312, 4.508, 9.001], [9.873, 4.776, 8.341], [3.287, 8.07, 7.268], [2.212, 9.724, 2.905], [4.496, 4.942, 8.282], [7.729, 2.864, 6.786], [2.12, 10.569, 0.065], [3.456, 7.98, 4.582], [8.289, 1.247, 2.074], [9.377, 2.67, 4.124], [3.169, 10.362, 5.702], [7.003, 8.995, 9.343], [9.918, 9.826, 2.884], [0.707, 9.4, 5.837], [5.923, 4.972, 6.11], [6.713, 7.458, 1.104], [9.988, 10.625, 10.541], [4.48, 4.597, 2.919], [2.733, 1.726, 8.427], [6.382, 0.084, 7.303], [8.197, 1.975, 9.964], [8.104, 6.776, 7.275]], "Sn": [[1.328, 5.461, 4.667], [5.981, 3.651, 7.704], [1.021, 0.851, 9.125], [7.227, 8.828, 7.315], [9.225, 4.474, 3.037], [6.337, 0.867, 2.58], [0.752, 10.119, 1.515], [5.567, 6.081, 2.092]]}}, "structure_relaxed_by_dft": {"cubic_cell_side_angstrom": 10.611, "positions_angstrom": {"Al": [[3.66, 5.392, 9.855], [7.813, 2.752, 4.985], [0.475, 6.725, 1.5], [3.03, 0.387, 4.013], [8.435, 5.78, 8.649], [1.382, 2.659, 4.384], [2.341, 8.64, 5.86], [9.745, 1.055, 3.38], [8.168, 6.542, 1.001], [0.582, 5.599, 9.136], [10.508, 0.29, 5.918], [9.44, 1.722, 0.696], [2.817, 8.007, 2.939], [8.641, 9.402, 4.02], [4.104, 3.68, 1.431]], "In": [[6.793, 0.475, 9.374], [1.151, 3.552, 0.987], [2.539, 8.524, 9.129], [6.895, 3.519, 0.24], [10.17, 7.716, 6.516], [4.767, 3.493, 4.64], [3.959, 1.081, 10.499], [9.837, 8.713, 9.521], [2.702, 3.633, 7.272], [5.401, 8.727, 4.119], [5.328, 8.587, 0.047], [7.549, 6.17, 5.24], [9.288, 2.803, 8.213], [4.367, 6.444, 6.549], [4.277, 0.501, 7.245]], "O": [[5.858, 7.992, 6.138], [0.662, 8.257, 0.646], [9.513, 3.52, 1.279], [3.85, 7.189, 9.941], [1.155, 3.621, 5.85], [9.894, 5.541, 4.661], [4.251, 10.03, 9.148], [0.769, 1.036, 4.497], [7.556, 4.368, 4.213], [0.376, 7.212, 8.499], [7.066, 9.692, 3.337], [8.546, 8.087, 5.145], [5.571, 2.261, 9.247], [2.136, 4.948, 8.777], [4.273, 7.768, 1.984], [0.175, 2.451, 9.945], [1.004, 9.636, 8.448], [2.977, 2.321, 1.164], [0.467, 5.522, 0.256], [9.11, 9.331, 7.602], [8.977, 0.281, 4.972], [5.164, 4.886, 0.34], [3.266, 5.002, 5.457], [7.422, 5.039, 1.623], [0.242, 1.433, 1.921], [2.846, 4.759, 0.712], [4.55, 2.586, 6.615], [1.029, 3.974, 3.188], [4.638, 10.597, 3.36], [5.753, 0.005, 0.674], [1.589, 6.745, 2.88], [5.58, 2.503, 1.524], [6.178, 6.81, 3.804], [1.374, 6.979, 5.86], [9.47, 6.491, 2.169], [10.497, 1.319, 7.389], [8.738, 6.842, 10.0], [6.355, 2.02, 4.303], [3.074, 2.174, 4.131], [7.3, 4.501, 8.995], [9.856, 4.777, 8.321], [3.287, 8.068, 7.255], [2.208, 9.71, 2.899], [4.493, 4.935, 8.272], [7.718, 2.861, 6.78], [2.118, 10.567, 0.068], [3.448, 7.957, 4.573], [8.276, 1.243, 2.077], [9.374, 2.665, 4.122], [3.151, 10.342, 5.688], [7.011, 8.971, 9.314], [9.902, 9.804, 2.875], [0.698, 9.361, 5.811], [5.918, 4.966, 6.106], [6.698, 7.455, 1.098], [9.957, 10.604, 10.532], [4.471, 4.59, 2.919], [2.735, 1.723, 8.411], [6.377, 0.09, 7.279], [8.189, 1.97, 9.942], [8.089, 6.766, 7.267]], "Sn": [[1.329, 5.453, 4.655], [5.968, 3.645, 7.694], [1.027, 0.854, 9.102], [7.226, 8.822, 7.283], [9.211, 4.467, 3.035], [6.322, 0.86, 2.573], [0.755, 10.102, 1.507], [5.545, 6.079, 2.086]]}}, "run_times": ["melt and quench on the learned potential PET-MAD-S 1.6 (with VASP's single points, to correct its pressure), 6 runs (99 atoms): 1,866 to 3,046 s each on 16 vCPUs (AMD EPYC, Intel Xeon).", "r²SCAN+rVV10 relaxation in VASP, 6 runs (99 atoms): 205 to 1,921 s each on 16 vCPUs (AMD EPYC, Intel Xeon).", "r²SCAN response to a field in VASP, 4 runs (99 atoms): 882 to 2,399 s each on 16 vCPUs (AMD EPYC, Intel Xeon).", "r²SCAN+rVV10 force constants in VASP, 4 runs (99 atoms): 745 to 996 s each on 16 vCPUs (AMD EPYC, Intel Xeon).", "r²SCAN+rVV10 elastic constants in VASP, 6 runs (99 atoms): 1,017 to 1,647 s each on 16 vCPUs (AMD EPYC, Intel Xeon).", "HSE06 levels in VASP, 4 runs (99 atoms): 150 to 259 s each on 16 vCPUs (AMD EPYC).", "r²SCAN optical spectrum in VASP, 4 runs (99 atoms): 910 to 1,599 s each on 16 vCPUs (AMD EPYC, Intel Xeon)."]}